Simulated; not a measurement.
{"formula": "La2SnTe", "space_group": "C2/c", "property": "band gap", "method": {"name": "HSE06, without phonons or spin–orbit coupling, but for the values that name the coupling", "program": "dft", "known_error": "In our tests HSE06 closed several narrow gaps, of up to 0.3 eV, and an optical one of 0.75 eV. A zero can also be false where the real crystal has a lower symmetry."}, "notes": ["The calculation keeps the crystal's symmetry, so it could miss a gap that needs orbitals or charges to order, or atoms to pair."], "values": {"band_gap_eV": 0.0, "band_gap_with_spin_orbit_eV": 0.0}, "structure": {"cell": {"a": 9.249, "b": 18.436, "c": 8.001, "beta": 125.08}, "sites": [["La", "8f", 0.2379, 0.0626, 0.2427], ["La", "8f", 0.2465, 0.1877, 0.743], ["Sn", "4e", 0, 0.1898, 0.25], ["Sn", "4e", 0, 0.935, 0.25], ["Te", "4e", 0, 0.4395, 0.25], ["Te", "4e", 0, 0.6854, 0.25]], "relaxed_in": "r²SCAN+rVV10", "starting_structure": "a calculated one from the Alexandria database"}, "ground_state": {"method": "r²SCAN+rVV10", "program": "dft", "energy_above_hull_meV_per_atom": 11, "band_gap_eV": 0.0, "band_gap_with_spin_orbit_eV": 0.0, "magnetic_order": "none"}, "notes_on_the_results": {"notes": ["The valence and conduction bands overlap, by at least 0.33 eV.", "When HSE06 is made self-consistent with spin–orbit coupling, any gap is still under 0.05 eV."]}, "run_times": {"this_property": ["HSE06 single point with band energies (16 atoms, 36 k-points, bands at 8 k-points): 6.8 min on 32 vCPUs (AMD EPYC).", "HSE06+SOC single point with band energies (16 atoms, 36 k-points, bands at 2 k-points): 7.5 h on 8 vCPUs (AMD EPYC).", "Together these used 64 vCPU-hours."]}}